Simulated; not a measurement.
{"formula": "BiMnO3", "space_group": "C2/c", "property": "band gap", "method": {"name": "HSE06, without phonons or spin–orbit coupling, but for the values that name the coupling", "program": "dft", "known_error": "In our tests on 44 magnetic insulators of 3d metals, HSE06 missed the measured gap, mostly an edge of absorption, by 0.7 eV on average, and was usually too wide."}, "notes": ["The least direct gap is taken within one spin.", "HSE06's band edges were sought on its k-mesh, at points where the ground state's bands lie at or near their edges, and where its own levels pointed to a narrower gap. So a place that symmetry doesn't fix is usually taken from those bands, and is only rough.", "HSE06 can hold up moments and open a false gap in a compound that is really a metal, as many with one d electron or a mixed valence are.", "That is with the moments along c, and is only an estimate, since a magnet's band edges may be other states in the two methods.", "Coordinates of k are in the reciprocal axes of the conventional cell.", "The remaining notes are on the crystal's structure and ground state.", "r²SCAN+U can choose the wrong magnetic order, or give one to a crystal that really has none."], "structure": {"cell": {"a": 9.583, "b": 5.634, "c": 9.891, "beta": 110.74}, "sites": [["Bi", "8f", 0.1366, 0.2161, 0.6261], ["Mn", "4c", 0.25, 0.25, 0], ["Mn", "4e", 0, 0.2133, 0.25], ["O", "8f", 0.0981, 0.1732, 0.0812], ["O", "8f", 0.147, 0.0453, 0.8358], ["O", "8f", 0.1465, 0.4325, 0.3684]], "relaxed_in": "r²SCAN+U (U = 1.7 eV on Mn)", "starting_structure": "a calculated one from the Materials Project"}, "values": {"band_gap_eV": 1.64, "gap_type": "indirect", "valence_top_at": "near k = (0, 0.33, 0)", "conduction_bottom_at": "zone-boundary point k = (0.5, 0.5, −0.5)", "least_direct_gap_eV": 1.7, "band_gap_with_spin_orbit_eV": 1.63, "sizes_of_the_largest_moments_within_atomic_spheres_μB": {"Mn": 3.39}}, "measured": ["Measured: band gap 0.9 eV (monoclinic distorted perovskite, powder, soft X-ray emission and absorption).", "Measured on BiMnO3 (monoclinic perovskite, C2): ordered moment 3.2 μB (for Mn, 20 K, neutron powder diffraction)."], "ground_state": {"method": "r²SCAN+U", "program": "dft", "energy_above_hull_meV_per_atom": 23, "band_gap_eV": 0.31, "band_gap_with_spin_orbit_eV": 0.3, "magnetic_order": "ferromagnetic"}, "notes_on_the_results": {"notes": ["Both edges belong to the majority spin.", "The gap with spin–orbit coupling is HSE06's, less the 0.01 eV that the coupling takes from the gap in r²SCAN+U on this structure.", "The coupling changes the ground state's gap, and its direct gaps on average, by so little that the bands are taken not to be inverted by it.", "The remaining notes are on the crystal's structure and ground state.", "The crystal's relaxation began in space group Cc with 20 atoms in the primitive cell, and ended within 0.03 Å of the higher symmetry of space group C2/c."]}, "run_times": {"this_property": ["HSE06 single point with band energies (20 atoms, 30 k-points, bands at 10 k-points, spin-polarised): 2.5 min on 16 vCPUs (AMD EPYC)."]}}